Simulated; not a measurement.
{"formula": "C12H8CuIN4", "space_group": "P-1", "property": "band gap", "method": {"name": "HSE06, without phonons or spin–orbit coupling, but for the values that name the coupling", "program": "dft", "known_error": ""}, "notes": ["The change that spin–orbit coupling makes to the gap is from HSE06 made self-consistent with it.", "Coordinates of k are in the reciprocal axes of the conventional cell.", "The remaining notes are on the crystal's structure and ground state.", "r²SCAN binds monovalent Cu in halides too weakly against divalent Cu and the metal, by 0.3 to 0.5 eV for each Cu atom in our tests against measurement. So it makes the real CuCl, CuBr and CuI unstable, and halides with less Cu too stable."], "values": {"band_gap_eV": 2.33, "gap_type": "indirect", "valence_top_at": "zone-boundary point k = (0, 0.5, 0)", "conduction_bottom_at": "zone-boundary point k = (0.5, 0, 0)", "least_direct_gap_eV": 2.39, "least_direct_gap_at": "zone-boundary point k = (0, 0, 0.5)", "band_gap_with_spin_orbit_eV": 2.29, "least_direct_gap_with_spin_orbit_eV": 2.34}, "structure": {"cell": {"a": 8.064, "b": 8.879, "c": 9.26, "alpha": 91.53, "beta": 94.27, "gamma": 111.22}, "sites": [["Cu", "2i", 0.0786, 0.0568, 0.3875], ["C", "2i", 0.053, 0.7343, 0.9542], ["C", "2i", 0.0855, 0.1459, 0.8821], ["C", "2i", 0.0979, 0.2418, 1.0059], ["C", "2i", 0.1833, 0.4096, 0.3702], ["C", "2i", 0.2129, 0.901, 0.1674], ["C", "2i", 0.2122, 0.8095, 0.0423], ["C", "2i", 0.2868, 0.5657, 0.3393], ["C", "2i", 0.2927, 0.499, 0.7099], ["C", "2i", 0.3735, 0.7939, 0.0062], ["C", "2i", 0.4145, 0.3195, 0.3471], ["C", "2i", 0.4623, 0.5997, 0.31], ["C", "2i", 0.473, 0.5266, 0.6858], ["N", "2i", 0.0662, 0.923, 0.2051], ["N", "2i", 0.1448, 0.4744, 0.7274], ["N", "2i", 0.2445, 0.2873, 0.3731], ["N", "2i", 0.4944, 0.2184, 0.0221], ["H", "2i", 0.0459, 0.3791, 0.3942], ["H", "2i", 0.0512, 0.6602, 0.8589], ["H", "2i", 0.2006, 0.1224, 0.8496], ["H", "2i", 0.2258, 0.2954, 0.0687], ["H", "2i", 0.2294, 0.6585, 0.3415], ["H", "2i", 0.3343, 0.9563, 0.239], ["H", "2i", 0.4638, 0.221, 0.3543], ["H", "2i", 0.4512, 0.2791, 0.7117], ["I", "2i", 0.2424, 0.9388, 0.5875]], "relaxed_in": "r²SCAN+rVV10", "starting_structure": "a measured one from the Crystallography Open Database"}, "ground_state": {"method": "r²SCAN+rVV10", "program": "dft", "energy_above_hull_meV_per_atom": 280, "band_gap_eV": 1.28, "band_gap_with_spin_orbit_eV": 1.26, "magnetic_order": "none"}, "notes_on_the_results": {"notes": ["The remaining notes are on the crystal's structure and ground state.", "Its volume ends 7% smaller than in the measured structure from which it began. The calculation leaves out thermal and zero-point expansion."]}, "run_times": {"this_property": ["HSE06 single point with band energies (52 atoms, 18 k-points, bands at 7 k-points): 26 s on 32 vCPUs (AMD EPYC).", "HSE06 single point with band energies (52 atoms, 8 k-points, bands at 2 k-points): 37 s on 16 vCPUs (Intel Xeon).", "HSE06+SOC single point with band energies (52 atoms, 8 k-points, bands at 2 k-points): 1.9 min on 32 vCPUs (AMD EPYC).", "Together these used 86 vCPU-minutes."]}}